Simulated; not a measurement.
{"formula": "CuHg(SeO3)2", "space_group": "P2_1/c", "property": "relaxed structure and ground state", "method": {"name": "B3LYP", "program": "dft", "in_general": "The crystal is relaxed with density functional theory in a plane-wave PAW code, using B3LYP, a hybrid functional that was fitted to molecules, with a fifth of exact exchange, with spin. DFT starts from a learned potential's guess (PET-MAD or PET-OMat) where that lies near the starting structure, and from the starting structure too where the guess goes far. A few collinear magnetic orders are tried wherever a moment survives, and the relaxation keeps the starting symmetry unless such an order lowers it. All this is at 0 K, for perfectly ordered crystals, without zero-point energy, spin–orbit coupling, a Hubbard U or long-range dispersion forces. Here r²SCAN relaxes each crystal first and searches its magnetic orders. B3LYP then relaxes it again on a coarser k-mesh, and its energy is corrected to the usual mesh by the change that r²SCAN shows between the two. In HSE06, where we tested it, that leaves an error of about 2 meV per atom in an insulator, and up to 20 in a metal. Where both functionals give a crystal no moments and a gap of over 0.15 eV, and r²SCAN shows that the coarser mesh displaces its structure, that is corrected in the same way."}, "structure": {"cell": {"a": 7.52, "b": 11.878, "c": 8.098, "beta": 98.23}, "sites": [["Cu", "4e", 0.1914, 0.1052, 0.4772], ["Hg", "4e", 0.2567, 0.084, 0.0034], ["Se", "4e", 0.0526, 0.7068, 0.7487], ["Se", "4e", 0.4368, 0.5813, 0.1753], ["O", "4e", 0.0245, 0.6466, 0.9327], ["O", "4e", 0.0092, 0.5987, 0.6048], ["O", "4e", 0.1394, 0.215, 0.2942], ["O", "4e", 0.3083, 0.036, 0.6835], ["O", "4e", 0.3582, 0.028, 0.3501], ["O", "4e", 0.478, 0.6083, 0.3877]], "relaxed_in": "B3LYP", "starting_structure": "a measured one from the Crystallography Open Database", "before_relaxation": {"space_group": "P2_1/c", "cell": {"a": 7.583, "b": 10.367, "c": 7.413, "beta": 95.01}, "sites": [["Cu", "4e", 0.1831, 0.082, 0.4806], ["Hg", "4e", 0.2398, 0.055, 0.0091], ["Se", "4e", 0.0682, 0.7185, 0.7444], ["Se", "4e", 0.4515, 0.6086, 0.1905], ["O", "4e", 0.0391, 0.6163, 0.9184], ["O", "4e", 0.0493, 0.6152, 0.5646], ["O", "4e", 0.1355, 0.2121, 0.2869], ["O", "4e", 0.293, 0.0078, 0.7077], ["O", "4e", 0.3685, 0.0153, 0.3411], ["O", "4e", 0.4971, 0.6423, 0.4134]]}}, "values": {"volume_Å3_per_atom": 17.9, "density_g_per_cm3": 4.81, "formation_energy_eV_per_atom": -0.685, "band_gap_eV": 3.86, "least_direct_gap_eV": 3.86, "magnetic_order": "antiferromagnetic", "net_spin_moment_μB_per_formula_unit": 0.0, "largest_atomic_spin_moment_μB": 0.72}, "measured": ["Measured at an unlisted temperature: a = 7.583 Å, b = 10.367 Å, c = 7.413 Å and β = 95.01° (Cao et al., Dalton Transactions, 2015; COD 7035128). The relaxed volume is 23.3% larger. In the measured cell, the relaxed fractional coordinates put the farthest atom 0.48 Å from its measured place."], "notes_on_the_results": {"notes": ["Relaxed CuHg(SeO₃)₂: space group P2_1/c, 40 atoms in the primitive cell, 17.90 Å³ per atom, 4.81 g/cm³", "Neighbours: Cu has 4 O at 1.94 to 1.97 Å [CuO₄, with angles of 89 to 162°]. Hg has 3 O (1 at 2.07, 1 at 2.08 and 1 at 2.73 Å, the nearest two 167° apart) [HgO₃, with angles of 83, 100 and 167°; 1 more O at 2.88 Å]. Se1 and Se2 have 3 O at 1.69 to 1.73 Å [SeO₃ trigonal pyramid]. O1, O3 and O5 have 1 Se at 1.69 to 1.71 Å and 1 Cu at 1.94 to 1.97 Å (Se–O–Cu 123 to 131°). O2 and O6 have 1 Se at 1.73 Å and 1 Hg at 2.07 to 2.08 Å (Se–O–Hg 115°). O4 has 1 Se at 1.70 Å, 1 Cu at 1.95 Å (Se–O–Cu 120°) and 1 Hg at 2.73 Å. The shortest Cu–Hg distance is 3.73 Å and Cu–Cu 3.87 Å.", "The strongest bonds, judged by their lengths, form layers, and the shortest contact between those is O–O at 2.89 Å.", "Formation energy: −0.685 eV per atom, from fcc Cu (space group Fm-3m), solid Hg (space group R-3m), trigonal Se (space group P3_121) and O₂ molecules.", "Magnetism: undecided, since B3LYP can't rank its best parallel and opposed orders. The results here are for the one that is antiferromagnetic, with no net moment. Spins are parallel out to 3.87 Å, and opposed in all of the Cu–Cu pairs at 5.24 Å and in none at 5.31 Å. The spins form (100) layers 2.9 to 4.6 Å apart, two up and two down. The moments within atomic spheres, whose radii are about 0.4 of each atom's shortest bond and so grow with it, are Cu ±0.72, O1 ±0.06, O3 ±0.06, O4 ±0.05, O5 ±0.06 μB. r²SCAN searched the magnetic orders from 14 collinear starts, and its best with opposed spins was then relaxed in B3LYP, as were parallel spins. In B3LYP it lies 2.0 meV per Cu below them, give or take 40 on these k-meshes, which is too little to rank them. The order that can't be ranked against this one has a net moment. So that difference isn't given as the energy between orders. In r²SCAN itself, the best order with opposed spins lies 1.9 meV per Cu below parallel spins.", "r²SCAN had relaxed the crystal to 14.83 Å³ per atom.", "Band gap (B3LYP): 3.86 eV, direct. That is in the zone of the magnetic cell, which is twice as large as the crystal's primitive cell and folds its bands. On this structure r²SCAN's gap is 1.75 eV, and direct."]}, "run_times": {"this_calculation": ["The learned potential PET-MAD, first guess at the structure, which DFT may not use (40 atoms): 31 s on 4 vCPUs (AMD EPYC).", "r²SCAN single point, 21 runs (spin-polarised): from 8 s (40 atoms, 12 k-points, light settings) to 3.8 min (80 atoms, 36 k-points) on 16 vCPUs, summing to 18 min.", "r²SCAN single point, 2 runs (40 atoms): 27 s (12 k-points, light settings) and 55 s (6 k-points, spin-polarised) on 4 vCPUs (Intel Xeon).", "r²SCAN relaxation (40 atoms, 16 k-points, spin-polarised, 9 steps): 29 s on 16 vCPUs (AMD EPYC).", "B3LYP single point (80 atoms, 2 k-points, spin-polarised): 67 s on 32 vCPUs (AMD EPYC).", "B3LYP single point (40 atoms, 4 k-points, spin-polarised): 42 s on 16 vCPUs (AMD EPYC).", "PBEsol+U single point, 2 runs (80 atoms, 4 k-points, spin-polarised): 16 to 24 s each on 16 vCPUs (AMD EPYC).", "PBEsol+U single point, 2 runs (40 atoms, 4 k-points, spin-polarised): 17 to 39 s each on 4 vCPUs (AMD EPYC).", "PBEsol+U search for the lowest filling of the orbitals (80 atoms, 4 k-points, spin-polarised, light settings): 1.7 min on 16 vCPUs (Intel Xeon).", "PBEsol+U search for the lowest filling of the orbitals (40 atoms, 4 k-points, spin-polarised, light settings): 3.2 min on 4 vCPUs (AMD EPYC).", "B3LYP single point (80 atoms, 2 k-points, spin-polarised): 17 min on 32 vCPUs (Intel Xeon).", "B3LYP single point (40 atoms, 4 k-points, spin-polarised): 4.7 min on 16 vCPUs (AMD EPYC).", "B3LYP relaxation, 3 runs (spin-polarised): from 68 s (40 atoms, 6 k-points, 2 steps) to 5.3 min (80 atoms, 2 k-points, 12 steps) on 32 vCPUs (Intel Xeon), summing to 8.3 min.", "B3LYP relaxation (40 atoms, 4 k-points, spin-polarised, 13 steps): 3.3 min on 16 vCPUs (AMD EPYC).", "r²SCAN single point with band energies, 2 runs (80 atoms, 36 k-points, spin-polarised): 2.6 min (bands at 10 k-points) and 5.2 min (bands at 28 k-points) on 16 vCPUs (Intel Xeon).", "B3LYP single point with band energies (80 atoms, 4 k-points, bands at 1 k-point, spin-polarised): 4.9 min on 32 vCPUs (Intel Xeon).", "Together these used 27 vCPU-hours."]}}